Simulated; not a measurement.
{"formula": "Y2Rh3IrGe4", "space_group": "P-4m2", "property": "Mössbauer parameters", "of": {"nucleus": "193Ir"}, "method": {"name": "r²SCAN", "program": "dft", "known_error": "These runs use's own PAW data, which differ from the ground state's."}, "notes": ["Spin–orbit coupling is left out, which can move the gradients at and beside Ir. In our tests it moved some heavy elements' by next to nothing, and Bi's in Bi₂Se₃ by over half."], "structure": {"cell": {"a": 4.115, "c": 10.294}, "sites": [["Y", "2g", 0, 0.5, 0.2519], ["Rh", "1a", 0, 0, 0], ["Rh", "1b", 0.5, 0.5, 0], ["Rh", "1c", 0.5, 0.5, 0.5], ["Ir", "1d", 0, 0, 0.5], ["Ge", "2g", 0, 0.5, 0.6289], ["Ge", "2g", 0, 0.5, 0.8728]], "relaxed_in": "r²SCAN", "starting_structure": "a guess, made by putting other elements into another crystal's structure, and relaxing or resizing it with learned potentials"}, "values": {"sites": {"Ir": {"isomer_shift_mm_per_s": -0.51, "quadrupole_splitting_mm_per_s": -0.47, "Vzz_1e21_V_per_m2": -3.03, "asymmetry": 0, "Vzz_axis": "along c"}}}, "ground_state": {"method": "r²SCAN", "program": "dft", "energy_above_hull_meV_per_atom": 1, "magnetic_order": "none"}, "notes_on_the_results": {"notes": ["The parameters are for atoms at rest. Velocities are for the γ ray of 73 keV. The splitting has the sign of eQVzz, for the ground level's tabulated quadrupole moment Q of +751 mb (Stone, IAEA, INDC(NDS)-0833, 2021).", "At Ir, a coarser mesh of k-points changes the quadrupole splitting by 0.03 mm/s.", "By Löwdin's projections in the DFT code, Ir's d orbitals hold 8.09 electrons, and dxy + dx²−y² − (dxz + dyz)/2 − dz² is −0.10, with z along the axis of Vzz. These counts move charge from anions to cations, so they compare only between sites with like neighbours, and to about 0.03 electron. A positive imbalance makes Vzz more positive, but uneven p orbitals, which aren't counted, often outweigh it.", "The isomer shift is against Ir metal, from the density at the nucleus by a straight line that is fitted to the measured shifts of 7 sites. So few sites make the known error itself unsure, and five of them are complex ions, which we calculated in salts of our own choice."]}, "run_times": {"this_property": ["r²SCAN single point with electric field gradients (10 atoms, 2,250 k-points): 1.8 min on 4 vCPUs (Intel Xeon).", "r²SCAN single point with electric field gradients on a coarser k-mesh as a check (10 atoms, 1,024 k-points): 91 s on 4 vCPUs (Intel Xeon).", "r²SCAN single point (10 atoms, 486 k-points): 44 s on 4 vCPUs (AMD EPYC).", "Together these used 16 vCPU-minutes."]}}